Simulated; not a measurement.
{"fragment": "Ta(NH3)Cp(CO)", "formula": "TaC6H8NO", "abbreviations": {"Cp": "cyclopentadienyl, C5H5"}, "face": "ε-TaN(10-11)", "about": "Part of a network of reactions for the thermal atomic layer deposition of TaN on itself. The slab was cut from the crystal at rev-vdW-DF2's lattice (a = 5.210, c = 2.913 Å), and is 9.2 Å thick, with its lowest 58% of atoms held and N outermost. In rev-vdW-DF2 it had the lowest surface energy of 12 endings with the film's own formula, of 4 low-index faces that aren't polar, each in its smallest cell. In rev-vdW-DF2's tests of this slab with Cl, CO and an adatom, a finer k-mesh than the energies' moved an energy of adsorption by up to 0.02 eV (0.7%), a wider cell (where the site was the same) by 0.006 eV (0.3%), and more held layers by 0.03 eV (1.1%), where the percentages are of those energies' mean size. Vibrations are taken on a rigid slab, so by the reduced mass the stretch of a bond to one of its N, other than H's, can be a quarter or more too low. The film is taken to be this form of the crystal, though it may grow in another, or be amorphous.", "method": "Plane-wave PAW DFT. rev-vdW-DF2 made the structures and vibrations, from starts that learned potentials proposed, and r²SCAN+rVV10, optB88-vdW and RPBE are single points on those structures. optB88-vdW is close kin to rev-vdW-DF2, so their agreement shows little, and RPBE has no dispersion, so it binds large fragments too weakly. A star marks what is adsorbed. Each fragment is alone in its cell on a clean face, where a film that grows is crowded and rough. Energies are electronic, with no zero-point energy unless they say so. The slab is Ta48N48, with its lowest 56 atoms held, in a cell of 1.12 nm² by 27.5 Å, with a dipole correction. Its k-mesh is 2×2 shifted for structures and 3×3 shifted for energies, which are extrapolated from a Gaussian smearing of 0.2 eV. Each energy had a search for lower electronic states. rev-vdW-DF2's also tested for a magnet, and the other methods have spin only where it found one. Free molecules and solids were relaxed in rev-vdW-DF2 too, in cells and meshes of their own, and each method has one cutoff for them and the slab. Atoms count as bonded within 1.22 times the sum of their covalent radii plus 0.1 Å, and hollows of different stacking aren't told apart. Wavenumbers are with the slab held still, so by the reduced mass the stretch of a bond to one of its atoms is too low, by up to about half where that atom is much the lighter.", "search": "The learned potential PET-MAD relaxed 112 starts, which were made by docking it at random sites. It then tried 96 changes to the lowest. Another learned potential relaxed 144 more starts. DFT relaxed 6 of the proposed structures. Its state came from none of those searches' starts, but from a second search or a saddle's descent.", "known_errors": ["Against 9 binding energies of H, O and small molecules on Ru, Rh and Ir, derived from measurements, the mean absolute error was 0.33 eV (29% of the mean size) in rev-vdW-DF2, 0.49 (43%) in r²SCAN+rVV10, 0.33 (29%) in optB88-vdW and 0.29 (25%) in RPBE. In rev-vdW-DF2, all of them were too strong. RPBE's error is mostly that of NH₃ and two alkanes, which it binds too weakly or not at all. In rev-vdW-DF2, 7 differences between them of over 0.2 eV (0.61 on average) were 25% off, and 100% had the right sign. So rev-vdW-DF2 missed our pass mark (0.2 eV and 25%, with differences under 50% off and 85% right in sign). Trends between faces are barely tested. No measured case had a halogen, a precursor or a large ligand, or was on Mo or a compound.", "In all 26 whole reactions that were checked against tabulated enthalpies (of metal halides, carbonyls and RuO₄), all four methods put the way from the gaseous precursor to the film too far uphill, by a mean 1.6 to 1.9 eV a molecule (47% to 57% of the mean size). Their spread doesn't show this error, and how it's shared among the steps is unknown.", "A random 75 early fragments were searched again, about three times as hard and from another seed. In rev-vdW-DF2 that found a state over 0.1 eV lower (3% of a mean formation energy) in 6 of them, by at most 0.8 eV. The larger ones among them had had about 50 to 65 starts on PET-MAD, where later ones have 112."], "first_starts_that_became_something_else_on_PET-MAD": {"TaH(cyclo[CCHCHCHCH])(NH3)(CO)*": 6, "TaCp(CO)* + NH3*": 3, "TaH2(cyclo[CCCHCHCH])(NH3)(CO)*": 2, "TaO(NH3)CpC*": 2, "others": 6}, "formation_energy_eV": {"reaction": "Ta(solid) + 6 CH4(g) + H2O(g) + NH3(g) → Ta(NH3)Cp(CO)* + 10.5 H2(g)", "rev-vdW-DF2": 2.89, "r²SCAN+rVV10": 3.39, "optB88-vdW": 2.86, "RPBE": 6.11, "range": "3.25 eV, 85% of their mean size (0.53 eV without RPBE)", "signs": "agree"}, "in_rev-vdW-DF2": {"bonded": "Ta to 2 N and 4 Ta; C to 1 Ta (×2); C to 3 Ta; H to 1 Ta; C to 2 Ta (×2); O to 1 Ta", "bonds_to_the_slab_Å": {"Ta1–N(s)": [2.06, 2.09], "Ta1–Ta(s)": [2.8, 2.98, 3.2, 3.31], "C2–Ta(s)": [2.38], "C4–Ta(s)": [2.5, 2.55, 2.73], "H5–Ta(s)": [2.17], "C6–Ta(s)": [2.38, 2.45], "C8–Ta(s)": [2.34], "C12–Ta(s)": [2.21, 2.27], "O13–Ta(s)": [2.06]}, "own_bonds_Å": {"C2–C4": 1.45, "C4–C6": 1.52, "Ta1–C8": 2.48, "C6–C8": 1.54, "Ta1–C10": 2.19, "C2–C10": 1.47, "C8–C10": 1.5, "Ta1–C12": 2.08, "C12–O13": 1.35, "Ta1–N14": 2.3}, "bader_charge_e": -1.19, "bader_charges_e": {"Ta1": 1.85, "C2": -0.22, "C4": -0.36, "C6": -0.41, "C8": -0.41, "C10": -0.29, "C12": -0.4, "O13": -1.1, "N14": -1.07}, "work_function_eV": {"clean": 4.28, "with_it": 3.16}, "d_band_centre_of_the_bonded_atoms_when_clean_eV": 0.92, "largest_move_of_a_slab_atom_Å": 0.16, "wavenumbers_cm-1": "72 105 123 129 155 178 181 202 212 284 289 322 354 361 408 413 468 554 560 590 631 652 683 696 767 782 805 869 880 901 951 966 1003 1071 1135 1139 1177 1200 1221 1241 1328 1578 1605 2551 2943 2995 3007 3052 3304 3399 3427", "poses_and_their_eV_above_it_on_the_structures_mesh": [["Ta to 2 N and 4 Ta; C to 1 Ta (×2); C to 3 Ta; H to 1 Ta; C to 2 Ta (×2); O to 1 Ta", 0.0], ["Ta to 2 N and 4 Ta; C to 1 Ta; H to 1 Ta; C to 2 Ta; O to 1 Ta", 0.36], ["Ta to 2 N and 3 Ta; C to 2 Ta; O to 2 Ta", 0.44], ["Ta to 1 N and 2 Ta; C to 1 Ta; H to 1 Ta; C to 2 Ta; O to 2 Ta", 0.56], ["Ta to 1 N and 3 Ta; C to 1 Ta; C to 2 Ta; O to 1 Ta", 0.68]], "structure_Å": "Ta1 0.00 0.00 1.04; C2 0.98 -2.71 1.55; H3 0.30 -3.51 1.85; C4 2.24 -3.03 0.92; H5 2.71 -3.98 1.32; C6 3.12 -1.79 0.99; H7 4.12 -1.92 1.42; C8 2.26 -0.74 1.74; H9 2.82 -0.09 2.42; C10 1.06 -1.45 2.29; H11 0.91 -1.48 3.39; C12 -1.66 1.21 0.70; O13 -2.66 1.84 1.36; N14 -0.03 1.24 2.97; H15 0.57 2.06 2.79; H16 -0.98 1.61 3.10; H17 0.28 0.82 3.85; Ta(s) -1.57 0.11 -1.28; Ta(s) 0.46 -2.59 -0.77; Ta(s) 0.38 2.71 -0.83; N(s) 0.49 0.63 -0.90; Ta(s) 2.58 0.03 -0.45; N(s) -1.09 -1.48 0.11; Ta(s) 3.88 -2.53 -1.22; Ta(s) 2.62 -5.08 -0.54; Ta(s) -2.72 2.73 -0.49"}, "run_times": ["a search for a fragment's poses with the learned potential PET-MAD (113 atoms): 1,012 s on 16 vCPUs (AMD EPYC).", "relaxations with a learned potential, and not DFT (113 atoms): 41 s on one shared H100.", "rev-vdW-DF2 relaxation of a slab, 7 runs (96 to 113 atoms): 72 to 1,173 s each on 16 vCPUs (AMD EPYC, Intel Xeon).", "rev-vdW-DF2 single point on a slab, with a search for lower electronic states, 3 runs (96 to 113 atoms): 88 to 1,283 s each on 16 vCPUs (AMD EPYC, Intel Xeon).", "r²SCAN+rVV10 single point on a slab, with a search for lower electronic states, 2 runs (96 to 113 atoms): 280 to 315 s each on 16 vCPUs (AMD EPYC).", "optB88-vdW single point on a slab, with a search for lower electronic states, 2 runs (96 to 113 atoms): 127 to 183 s each on 16 vCPUs (AMD EPYC, Intel Xeon).", "RPBE single point on a slab, with a search for lower electronic states, 2 runs (96 to 113 atoms): 103 to 146 s each on 16 vCPUs (Intel Xeon).", "rev-vdW-DF2 force constants of an adsorbate by finite differences in the DFT code, 3 runs (113 atoms): 959 to 1,310 s each on 16 vCPUs (AMD EPYC)."]}